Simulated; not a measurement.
{"formula": "Ba2Au3SnGe4", "space_group": "P-4m2", "property": "relaxed structure and formation energy", "method": {"name": "r²SCAN", "program": "our DFT code", "known_error": "On alloys and other crystals with few anions or none in our tests, it missed measured formation enthalpies by 0.05 eV per atom and volumes by 1.5% on average. Its competing phases and elements may have used any of our builds. Put on one zero, their energies agreed within 0.13 meV per atom in nine of ten, but about one magnetic run in fifty ended in another state."}, "notes": ["A learned potential took the relaxation's first steps, and DFT finished it. No distortion of lower symmetry was looked for, except any that an order of spins or orbitals brings, so the crystal may be unstable against one.", "The values with spin–orbit coupling rest on a further run, with no atom moved. All the others leave it out. In our tests on six compounds, our DFT code and VASP differed by 0.01 eV per atom on average in the coupling's effect on the formation energy.", "The hull is built from a list of measured and predicted phases of these elements, in the same method. Most of those were relaxed by a learned potential and then loosely by DFT, which in a few left the potential's cell as it was.", "In our tests the cohesive energies of 22 transition metals missed by 0.4 eV per atom on average, and a compound carries its elements' errors in proportion.", "The states at the Fermi level are averaged over about 0.1 eV.", "A label such as Au1 counts that element's sites, in the structure's order.", "The formation energy is relative to bcc Ba, fcc Au, grey Sn and diamond Ge.", "Our list of phases has no other structure of this formula, so none was compared.", "r²SCAN puts grey tin, the reference for Sn, about 0.1 eV per atom too far below white tin, the metal (against the real difference in Mehl et al., arXiv:2010.07168). So a metal's formation energy can be about 0.1 eV too high for each Sn atom, as our fit to measured intermetallics also finds, with a wide scatter. That changes its energy above the hull only where elemental Sn is a competing phase."], "values": {"formation_energy_eV_per_atom": -0.493, "energy_above_hull_meV_per_atom": 44, "cohesive_energy_eV_per_atom": 3.8, "band_gap_eV": 0.0, "states_at_fermi_level_per_eV_per_atom": 0.34, "unenhanced_sommerfeld_coefficient_mJ_per_K2_per_mol_of_atoms": 0.79, "density_g_per_cm3": 8.98, "volume_Å3_per_atom": 23.58, "magnetic_order": "none", "formation_energy_with_spin_orbit_eV_per_atom": -0.504, "band_gap_with_spin_orbit_eV": 0.0, "states_at_fermi_level_with_spin_orbit_per_eV_per_atom": 0.32, "dimensions_of_bonding": 3, "is_polar": false, "nearest_neighbours_Å": {"Au–Ge": 2.61, "Sn–Ge": 2.79, "Ba–Ge": 3.49}, "neighbours": {"Ba": "8 Ge (4 at 3.49 and 4 at 3.54 Å), 6 Au (4 at 3.55 and 2 at 3.66 Å) and 2 Sn at 3.66 Å", "Au1": "4 Ge at 2.79 Å, 4 Sn at 3.30 Å and 4 Ba at 3.66 Å", "Au2": "5 Ge (1 at 2.61 and 4 at 2.66 Å) and 4 Ba at 3.55 Å", "Sn": "4 Ge at 2.79 Å, 4 Au at 3.30 Å and 4 Ba at 3.66 Å", "Ge1 and Ge2": "4 Au at 2.66 Å, 4 Ge at 3.30 Å and 4 Ba at 3.49 Å", "Ge3": "3 Au (1 at 2.61 and 2 at 2.79 Å), 2 Sn at 2.79 Å and 4 Ba at 3.54 Å"}, "lowest_mixture_of_other_formulas": [{"formula": "Ba4Au3Ge20", "space_group": "Pm-3n", "share_of_atoms": 0.38, "formation_energy_eV_per_atom": -0.365, "structure_is_from": "the Materials Project"}, {"formula": "BaAu2Sn2", "space_group": "P4/nmm", "share_of_atoms": 0.25, "formation_energy_eV_per_atom": -0.641}, {"formula": "BaAu3Ge", "space_group": "P4/nmm", "share_of_atoms": 0.222, "formation_energy_eV_per_atom": -0.582, "structure_is_by_analogy": true}, {"formula": "Ba2AuGe3", "space_group": "Fmmm", "share_of_atoms": 0.148, "formation_energy_eV_per_atom": -0.731, "structure_is_from": "OQMD"}], "energy_above_that_mixture_meV_per_atom": 44}, "structure": {"cell": {"a": 4.661, "c": 10.853}, "sites": [["Ba", "2g", 0, 0.5, 0.2602], ["Au", "1a", 0, 0, 0], ["Au", "2g", 0, 0.5, 0.618], ["Sn", "1b", 0.5, 0.5, 0], ["Ge", "1c", 0.5, 0.5, 0.5], ["Ge", "1d", 0, 0, 0.5], ["Ge", "2g", 0, 0.5, 0.8588]], "relaxed_in": "r²SCAN", "before_relaxation": {"source": "a calculated one from the Alexandria database", "space_group": "P-4m2", "cell": {"a": 4.698, "c": 11.036}, "sites": [["Ba", "2g", 0, 0.5, 0.2594], ["Au", "1a", 0, 0, 0], ["Au", "2g", 0, 0.5, 0.62], ["Sn", "1b", 0.5, 0.5, 0], ["Ge", "1c", 0.5, 0.5, 0.5], ["Ge", "1d", 0, 0, 0.5], ["Ge", "2g", 0, 0.5, 0.8582]]}}, "notes_on_the_results": {"notes": ["No lower state came from starting with parallel spins."]}, "run_times": {"relaxation_and_ground_state": ["The learned potential PET-MAD, first guess at the structure, which DFT may not use (10 atoms): 12 s on 4 vCPUs (Intel Xeon).", "Our DFT code, r²SCAN single point, 5 runs (10 atoms): from 12 s (128 k-points, light settings) to 31 s (384 k-points) on 4 vCPUs (AMD EPYC), summing to 1.7 min.", "Our DFT code, r²SCAN relaxation (10 atoms, 192 k-points, 4 steps): 13 s on 16 vCPUs (AMD EPYC).", "Our DFT code, r²SCAN single point with band energies (10 atoms, 196 k-points, bands at 111 k-points): 15 s on 16 vCPUs (AMD EPYC).", "Our DFT code, r²SCAN single point with density of states (10 atoms, 147 k-points, 1,176-point k-mesh for the density of states): 16 s on 16 vCPUs (AMD EPYC).", "Our DFT code, r²SCAN+SOC single point with density of states (10 atoms, 147 k-points, 1,176-point k-mesh for the density of states): 50 s on 16 vCPUs (AMD EPYC).", "Together these used 33 vCPU-minutes."]}}